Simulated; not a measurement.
{"material": "amorphous Al₀.₈Ta₀.₂O₁.₇ on GaN", "family": "amorphous insulators on GaN and silicon carbide", "design": {"channel": "GaN", "host": "Al", "guest": "Ta", "share": 0.2, "nitrogen": 0}, "what": "one cell of amorphous Al₀.₈Ta₀.₂O₁.₇", "formula": "Al35Ta9O75", "method": "Quenched from the melt with the learned potential PET-MAD, which also gave the vibrations, and relaxed with its cell in r²SCAN (our DFT code). The gap with vibrations is from one snapshot, so its difference from the gap at rest is noisy. A gap is at Γ. It passes over one filled level for every 20 anions, and up to as many empty ones that are spread over fewer than ten atoms. The number of empty levels that are passed over is 3 in r²SCAN, 2 in HSE06, and in dielectric-dependent PBE0 2 at rest and 2 in the snapshot. So those four gaps may not all end on the same level. With 2 empty levels passed over in each, and the same filled ones, the gaps would be 4.55, 5.71, 7.51 and 7.13 eV. Our DFT code is version 0.2.0, and VASP is version 6.6.1, in our patched build r10. PET-MAD gives forces in two ways, as the gradient of its energy and by a quicker direct prediction, which needn't agree with it. This cell was quenched with the gradient, and the glasses in the method's own check against measurements with the direct forces. The optical permittivity is from r²SCAN in VASP.", "check_against_measurements": {"summary": "Barriers for holes were compared with 18 photoemission values from three groups, mostly of simple oxides on GaN. A change of insulator within one group's values was 0.63 eV off, against 1.03 eV for predicting no change, but among the metal oxides alone it was hardly better than predicting no change. Barriers for electrons failed the same check (1.6 eV off, no better than no change), and oxynitrides, the interface's own dipole and the other properties are unchecked.", "properties": {"barrier for holes": {"bar": "missed, with an error in a change of 0.63 eV, where 0.5 was allowed and predicting no change gives 1.03", "least_change_taken_as_resolved": "0.65 eV"}}, "failed": {"barrier for electrons": "an error in a change of 1.63 eV, against a bar of 0.50 and 1.60 for predicting no change"}}, "known_limit": "Against 12 measured cases on GaN and SiC, ten of this method's conduction edges were within about 0.8 eV, as often high as low. MgO's was about 3 eV too low, and that of an oxide of Al and Ti 1.5 eV too high. So a change in the barrier for electrons between insulators was no better than predicting none.", "caveats": ["By our own rule, a cell is partly crystallised if its cations' strongest Bragg peak is over half a perfect crystal's. Glassy ones have 0.15 to 0.4 of it, and some lie between.", "The hybrid's gaps of these glasses can miss those of real films by about 2 eV either way. Silica's is 9.9 eV against a measured 8.9 (Afanas'ev and Stesmans, 2000), and MgO's barriers on GaN are 2.3 eV for holes and 0.1 for electrons, against a measured 1.2 and 2.8 (Supardan and colleagues, 2019)."], "quench_ps": 13.8, "partly_crystallised": false, "density_g_cm3": 4.046, "optical_permittivity_zz": 2.835, "gap_ev": {"r2scan": 4.622, "hse06": 5.71, "dielectric_dependent_pbe0": 7.51, "dielectric_dependent_pbe0_with_vibrations": 7.134}, "cations": {"Al": {"anions_around": 4.371, "median_bond_angstrom": 1.793}, "Ta": {"anions_around": 5.222, "median_bond_angstrom": 1.92}}, "largest_force_left_ev_angstrom": 0.058, "structure_from_learned_potential": {"lattice_angstrom": [[11.58, 0.0, 0.0], [0.0, 11.58, 0.0], [0.0, 0.0, 11.58]], "sites_fractional": [["Al", 0.7811, 0.3505, 0.8848], ["O", 0.9726, 0.2189, 0.58], ["Al", 0.0672, 0.486, 0.5537], ["O", 0.3863, 0.6187, 0.7105], ["O", 0.6427, 0.6637, 0.6859], ["O", 0.4567, 0.2123, 0.9004], ["O", 0.0536, 0.4165, 0.1122], ["Al", 0.5072, 0.704, 0.738], ["O", 0.2769, 0.3351, 0.0491], ["Al", 0.8263, 0.1275, 0.8106], ["O", 0.7132, 0.1987, 0.8933], ["O", 0.6735, 0.4473, 0.8234], ["O", 0.5443, 0.0651, 0.054], ["O", 0.0381, 0.7146, 0.2939], ["Ta", 0.9295, 0.0373, 0.0631], ["O", 0.8901, 0.0156, 0.8895], ["O", 0.8791, 0.7348, 0.8338], ["O", 0.079, 0.3307, 0.8795], ["O", 0.1811, 0.0113, 0.591], ["O", 0.6249, 0.9749, 0.5683], ["O", 0.3518, 0.9531, 0.9536], ["O", 0.8929, 0.4669, 0.9028], ["O", 0.8062, 0.3491, 0.0423], ["O", 0.2309, 0.9888, 0.2896], ["O", 0.5407, 0.0305, 0.8243], ["Al", 0.1994, 0.1114, 0.7112], ["Ta", 0.6656, 0.3718, 0.4253], ["O", 0.7069, 0.748, 0.1638], ["Al", 0.9498, 0.9781, 0.3723], ["Al", 0.3862, 0.0774, 0.8522], ["Ta", 0.1253, 0.2299, 0.4898], ["O", 0.3223, 0.4149, 0.3041], ["Al", 0.1058, 0.175, 0.922], ["O", 0.021, 0.4179, 0.6817], ["O", 0.2826, 0.6549, 0.9309], ["O", 0.9728, 0.1983, 0.0177], ["Al", 0.7009, 0.523, 0.6877], ["Al", 0.1414, 0.4596, 0.7718], ["O", 0.1876, 0.5355, 0.6303], ["O", 0.4498, 0.4417, 0.9346], ["O", 0.9109, 0.8665, 0.0286], ["Al", 0.3422, 0.8995, 0.3154], ["Al", 0.5847, 0.137, 0.9247], ["O", 0.0282, 0.8714, 0.46], ["Al", 0.7283, 0.781, 0.3137], ["O", 0.5118, 0.5904, 0.2704], ["O", 0.7914, 0.0856, 0.6718], ["O", 0.0689, 0.6618, 0.0541], ["Al", 0.7613, 0.8633, 0.0709], ["O", 0.3391, 0.0366, 0.7148], ["Al", 0.7827, 0.9433, 0.5972], ["O", 0.9971, 0.0231, 0.2174], ["O", 0.2286, 0.5614, 0.202], ["O", 0.0944, 0.3814, 0.4457], ["Al", 0.2827, 0.647, 0.6048], ["Al", 0.5847, 0.9392, 0.7117], ["Al", 0.3687, 0.5581, 0.8589], ["Al", 0.9576, 0.871, 0.8518], ["Al", 0.1987, 0.9203, 0.9875], ["Al", 0.3792, 0.2837, 0.3606], ["O", 0.6011, 0.8263, 0.3685], ["O", 0.1758, 0.2497, 0.6472], ["Al", 0.3483, 0.3226, 0.9116], ["Al", 0.0138, 0.2696, 0.7242], ["Al", 0.1406, 0.6869, 0.9212], ["O", 0.4656, 0.8439, 0.691], ["O", 0.0762, 0.5901, 0.8256], ["O", 0.3057, 0.7457, 0.2945], ["O", 0.8298, 0.7944, 0.561], ["O", 0.722, 0.8758, 0.7335], ["O", 0.2804, 0.4295, 0.8204], ["O", 0.9879, 0.8914, 0.7026], ["O", 0.2142, 0.8384, 0.111], ["O", 0.7557, 0.25, 0.4663], ["O", 0.1112, 0.836, 0.8932], ["O", 0.3522, 0.6039, 0.4738], ["O", 0.6214, 0.2622, 0.1675], ["O", 0.1576, 0.2361, 0.2326], ["O", 0.8387, 0.5812, 0.6934], ["Al", 0.5876, 0.6483, 0.149], ["O", 0.7791, 0.0155, 0.1166], ["Ta", 0.4801, 0.8895, 0.0526], ["Ta", 0.5408, 0.1302, 0.2083], ["Ta", 0.196, 0.3801, 0.1738], ["O", 0.2559, 0.1715, 0.8671], ["O", 0.1138, 0.042, 0.0097], ["Ta", 0.3604, 0.5881, 0.3182], ["Ta", 0.9271, 0.7283, 0.4286], ["O", 0.8475, 0.0238, 0.4764], ["O", 0.6349, 0.5196, 0.0735], ["O", 0.4017, 0.9279, 0.4607], ["O", 0.8734, 0.2709, 0.7888], ["O", 0.7953, 0.6572, 0.3719], ["O", 0.6291, 0.8723, 0.9932], ["O", 0.4505, 0.9436, 0.2056], ["O", 0.0598, 0.127, 0.7822], ["O", 0.7232, 0.4315, 0.2873], ["Al", 0.9245, 0.5861, 0.8186], ["Al", 0.7034, 0.3904, 0.1431], ["O", 0.515, 0.3223, 0.4126], ["O", 0.8564, 0.8627, 0.3214], ["Ta", 0.1483, 0.7085, 0.1814], ["O", 0.6674, 0.457, 0.5594], ["Al", 0.5801, 0.512, 0.9292], ["O", 0.2321, 0.7957, 0.6055], ["Al", 0.9674, 0.3636, 0.9983], ["Al", 0.5572, 0.949, 0.4368], ["Al", 0.842, 0.1571, 0.5459], ["Al", 0.0932, 0.8877, 0.5978], ["O", 0.4011, 0.1946, 0.2397], ["O", 0.4748, 0.7357, 0.0931], ["O", 0.9999, 0.6085, 0.5039], ["O", 0.5896, 0.0704, 0.3473], ["Al", 0.3307, 0.9223, 0.6051], ["O", 0.5195, 0.6396, 0.8768], ["O", 0.0513, 0.1098, 0.3986], ["Al", 0.131, 0.0899, 0.2657], ["Al", 0.7859, 0.7366, 0.7015], ["O", 0.2795, 0.214, 0.4448]]}, "structure_after_r2scan": {"lattice_angstrom": [[11.728, 0.117, 0.169], [0.117, 11.204, 0.084], [0.169, 0.084, 11.787]], "sites_fractional": [["Al", 0.7796, 0.3515, 0.8912], ["O", 0.969, 0.2302, 0.5845], ["Al", 0.077, 0.485, 0.5629], ["O", 0.3874, 0.6247, 0.7094], ["O", 0.6463, 0.6641, 0.684], ["O", 0.442, 0.2111, 0.8856], ["O", 0.057, 0.4122, 0.1064], ["Al", 0.5109, 0.7043, 0.7298], ["O", 0.2842, 0.3331, 0.0505], ["Al", 0.8271, 0.1223, 0.8131], ["O", 0.7062, 0.1946, 0.8925], ["O", 0.6731, 0.452, 0.8286], ["O", 0.5307, 0.0675, 0.0444], ["O", 0.0439, 0.7176, 0.2961], ["Ta", 0.923, 0.0287, 0.0678], ["O", 0.8875, 0.0008, 0.8914], ["O", 0.8897, 0.731, 0.8186], ["O", 0.0822, 0.329, 0.8796], ["O", 0.1562, 0.0446, 0.5815], ["O", 0.6273, 0.9846, 0.5617], ["O", 0.3525, 0.9443, 0.9439], ["O", 0.8922, 0.4673, 0.9027], ["O", 0.8033, 0.3503, 0.0448], ["O", 0.2257, 0.9856, 0.2957], ["O", 0.5336, 0.0294, 0.8139], ["Al", 0.1885, 0.1106, 0.7152], ["Ta", 0.6578, 0.3758, 0.427], ["O", 0.7023, 0.747, 0.1784], ["Al", 0.9444, 0.9846, 0.3711], ["Al", 0.378, 0.069, 0.8376], ["Ta", 0.1279, 0.2168, 0.4995], ["O", 0.3206, 0.4089, 0.3037], ["Al", 0.0951, 0.1668, 0.9197], ["O", 0.0166, 0.4335, 0.6954], ["O", 0.2811, 0.665, 0.9321], ["O", 0.9623, 0.1962, 0.0099], ["Al", 0.7013, 0.5173, 0.687], ["Al", 0.1499, 0.4499, 0.7774], ["O", 0.1954, 0.5293, 0.6387], ["O", 0.4557, 0.4546, 0.9403], ["O", 0.9023, 0.8601, 0.0546], ["Al", 0.3438, 0.9014, 0.3148], ["Al", 0.5734, 0.1371, 0.914], ["O", 0.0314, 0.8789, 0.4533], ["Al", 0.7358, 0.7701, 0.3239], ["O", 0.5105, 0.584, 0.2785], ["O", 0.7925, 0.0882, 0.674], ["O", 0.0744, 0.6644, 0.0628], ["Al", 0.7524, 0.8651, 0.0839], ["O", 0.3305, 0.03, 0.6993], ["Al", 0.7822, 0.9475, 0.5927], ["O", 0.9904, 0.0276, 0.2201], ["O", 0.2325, 0.5617, 0.2016], ["O", 0.1018, 0.3789, 0.4582], ["Al", 0.2846, 0.6452, 0.6051], ["Al", 0.5885, 0.9445, 0.7024], ["Al", 0.371, 0.5702, 0.8595], ["Al", 0.9664, 0.869, 0.8315], ["Al", 0.1989, 0.9211, 0.9805], ["Al", 0.3804, 0.2769, 0.3643], ["O", 0.61, 0.81, 0.3875], ["O", 0.1665, 0.2605, 0.6595], ["Al", 0.3609, 0.3383, 0.9209], ["Al", 0.0081, 0.2741, 0.7264], ["Al", 0.1376, 0.6837, 0.9266], ["O", 0.4739, 0.8466, 0.6763], ["O", 0.0826, 0.5846, 0.8334], ["O", 0.3062, 0.7458, 0.2939], ["O", 0.8356, 0.7963, 0.5619], ["O", 0.7212, 0.8771, 0.7274], ["O", 0.2885, 0.4344, 0.8275], ["O", 0.0037, 0.8919, 0.691], ["O", 0.2218, 0.8448, 0.1067], ["O", 0.754, 0.2551, 0.4674], ["O", 0.1071, 0.8374, 0.8935], ["O", 0.3482, 0.5998, 0.4741], ["O", 0.614, 0.2659, 0.1595], ["O", 0.1633, 0.2334, 0.2303], ["O", 0.8373, 0.5738, 0.6879], ["Al", 0.5857, 0.648, 0.1607], ["O", 0.7683, 0.0239, 0.1189], ["Ta", 0.4743, 0.8849, 0.0496], ["Ta", 0.5447, 0.1242, 0.1998], ["Ta", 0.1964, 0.381, 0.1705], ["O", 0.2391, 0.1365, 0.8603], ["O", 0.1039, 0.0373, 0.0154], ["Ta", 0.3585, 0.5818, 0.321], ["Ta", 0.9368, 0.729, 0.432], ["O", 0.8478, 0.0324, 0.4783], ["O", 0.6345, 0.5266, 0.0733], ["O", 0.4095, 0.9308, 0.4533], ["O", 0.8687, 0.2723, 0.7917], ["O", 0.8131, 0.6468, 0.3791], ["O", 0.6274, 0.8681, 0.0017], ["O", 0.4501, 0.9393, 0.202], ["O", 0.0453, 0.1245, 0.7837], ["O", 0.7133, 0.4335, 0.2859], ["Al", 0.9367, 0.5704, 0.7992], ["Al", 0.6998, 0.3929, 0.1439], ["O", 0.5124, 0.3179, 0.4161], ["O", 0.8545, 0.8638, 0.3294], ["Ta", 0.1536, 0.7152, 0.1826], ["O", 0.6565, 0.4588, 0.5618], ["Al", 0.5831, 0.5279, 0.9318], ["O", 0.2402, 0.8057, 0.595], ["Al", 0.9655, 0.3646, 0.9982], ["Al", 0.5656, 0.9465, 0.4332], ["Al", 0.8431, 0.1669, 0.5503], ["Al", 0.1008, 0.9, 0.5819], ["O", 0.4073, 0.1849, 0.2475], ["O", 0.4726, 0.7271, 0.0966], ["O", 0.02, 0.618, 0.5139], ["O", 0.6009, 0.059, 0.3322], ["Al", 0.3537, 0.9136, 0.5989], ["O", 0.5164, 0.6548, 0.8718], ["O", 0.0455, 0.1183, 0.3954], ["Al", 0.1245, 0.0884, 0.2656], ["Al", 0.7896, 0.7334, 0.6991], ["O", 0.2813, 0.2097, 0.4521]]}, "run_times": ["r²SCAN and HSE06 on the channel's crystal in our DFT code (4 atoms): 11 s on 16 vCPUs (Intel Xeon).", "melt and quench of the insulator on the channel with PET-MAD, 10 runs (301 atoms): 743 to 2,340 s each on 16 vCPUs (AMD EPYC, Intel Xeon).", "r²SCAN relaxation of the stack in our DFT code, 10 runs (391 atoms): 323 to 954 s each on 16 vCPUs (AMD EPYC, Intel Xeon).", "melt, quench and vibrations of the glass with PET-MAD, on its energy's gradient, 6 runs (119 atoms): 4,141 to 4,448 s each on 4 vCPUs (AMD EPYC).", "r²SCAN relaxation of the glass in our DFT code, 6 runs (119 atoms): 109 to 292 s each on 16 vCPUs (AMD EPYC).", "levels of the glass in our DFT code, once with HSE06 and twice with dielectric-dependent PBE0, 6 runs (119 atoms): 168 to 453 s each on 16 vCPUs (AMD EPYC, Intel Xeon)."]}